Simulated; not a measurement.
{"series": "CH3N(CH2)CH2* → CH3N(CH)CH2* + H*, on the clean faces of conductors", "what_changes": "the face", "about": "These values are gathered from the members' own records, and the series may have further members that aren't given here. A pair of members is compared in the methods that have both. The methods disagree on it if two put it in opposite orders, each by more than any stated margin, and it's otherwise too close to tell if one is within that margin. Signs are counted likewise. A percentage is null where the mean size is within the margin. Agreement between methods doesn't show that they're right.", "quantities": [{"quantity": "the reaction's energy, in eV", "methods_and_checks": ["Plane-wave PAW DFT. rev-vdW-DF2 made the structures and vibrations, from starts that learned potentials proposed, and r²SCAN+rVV10, optB88-vdW and RPBE are single points on those structures. optB88-vdW is close kin to rev-vdW-DF2, so their agreement shows little, and RPBE has no dispersion, so it binds large fragments too weakly. A star marks what is adsorbed. Each fragment is alone in its cell on a clean face, where a film that grows is crowded and rough. Energies are electronic, with no zero-point energy unless they say so. Against 9 binding energies of H, O and small molecules on Ru, Rh and Ir, derived from measurements, the mean absolute error was 0.33 eV (29% of the mean size) in rev-vdW-DF2, 0.49 (43%) in r²SCAN+rVV10, 0.33 (29%) in optB88-vdW and 0.29 (25%) in RPBE. In rev-vdW-DF2, all of them were too strong. RPBE's error is mostly that of NH₃ and two alkanes, which it binds too weakly or not at all. In rev-vdW-DF2, 7 differences between them of over 0.2 eV (0.61 on average) were 25% off, and 100% had the right sign. So rev-vdW-DF2 missed our pass mark (0.2 eV and 25%, with differences under 50% off and 85% right in sign). Trends between faces are barely tested. No measured case had a halogen, a precursor or a large ligand, or was on Mo or a compound."], "members": [{"member": "IrAl(110)", "rev-vdW-DF2": -0.2, "r²SCAN+rVV10": -0.27, "optB88-vdW": -0.14, "RPBE": -0.43}, {"member": "Mo(110)", "rev-vdW-DF2": -0.39, "r²SCAN+rVV10": -0.43, "optB88-vdW": -0.37, "RPBE": -0.35}, {"member": "Ni(111)", "rev-vdW-DF2": -0.11, "r²SCAN+rVV10": -0.1, "optB88-vdW": -0.06, "RPBE": -0.08}, {"member": "NiAl(100)", "rev-vdW-DF2": -0.04, "r²SCAN+rVV10": -0.01, "optB88-vdW": -0.1, "RPBE": 0.03}, {"member": "Ni₂Al₃(10-11)", "rev-vdW-DF2": 0.28, "r²SCAN+rVV10": 0.24, "optB88-vdW": 0.24, "RPBE": 0.4}, {"member": "Pt(111)", "rev-vdW-DF2": -0.06, "r²SCAN+rVV10": -0.1, "optB88-vdW": -0.02, "RPBE": -0.3}, {"member": "RhAl(110)", "rev-vdW-DF2": 0.08, "r²SCAN+rVV10": 0.03, "optB88-vdW": 0.15, "RPBE": -0.12}, {"member": "RuAl(100)", "rev-vdW-DF2": 0.63, "r²SCAN+rVV10": 0.69, "optB88-vdW": 0.65, "RPBE": 0.77}], "agreement": {"margin": 0.05, "all methods but RPBE": {"on_each_member's_sign": {"agree": 5, "disagree": 0, "too_close_to_tell": 3}, "on_each_pair's_order": {"agree": 23, "disagree": 1, "too_close_to_tell": 4}}, "all methods": {"on_each_member's_sign": {"agree": 5, "disagree": 1, "too_close_to_tell": 2}, "on_each_pair's_order": {"agree": 20, "disagree": 3, "too_close_to_tell": 5}}, "r²SCAN+rVV10 against rev-vdW-DF2": {"on_each_member's_sign": {"agree": 6, "disagree": 0, "too_close_to_tell": 2}, "on_each_pair's_order": {"agree": 25, "disagree": 0, "too_close_to_tell": 3}, "mean_difference": -0.0175, "mean_absolute_difference_as_percent_of_the_mean_size": 19.0, "mean_absolute_difference_in_changes_between_members_as_percent_of_their_mean_size": 14.4}, "optB88-vdW against rev-vdW-DF2": {"on_each_member's_sign": {"agree": 6, "disagree": 0, "too_close_to_tell": 2}, "on_each_pair's_order": {"agree": 24, "disagree": 0, "too_close_to_tell": 4}, "mean_difference": 0.02, "mean_absolute_difference_as_percent_of_the_mean_size": 20.1, "mean_absolute_difference_in_changes_between_members_as_percent_of_their_mean_size": 15.0}, "RPBE against rev-vdW-DF2": {"on_each_member's_sign": {"agree": 6, "disagree": 1, "too_close_to_tell": 1}, "on_each_pair's_order": {"agree": 22, "disagree": 2, "too_close_to_tell": 4}, "mean_difference": -0.0337, "mean_absolute_difference_as_percent_of_the_mean_size": 59.8, "mean_absolute_difference_in_changes_between_members_as_percent_of_their_mean_size": 51.6}}}, {"quantity": "the barrier, as the rise from the reactants to the highest of them, the top and the products, in eV", "methods_and_checks": ["Plane-wave PAW DFT. rev-vdW-DF2 made the structures and vibrations, from starts that learned potentials proposed, and r²SCAN+rVV10, optB88-vdW and RPBE are single points on those structures. optB88-vdW is close kin to rev-vdW-DF2, so their agreement shows little, and RPBE has no dispersion, so it binds large fragments too weakly. A star marks what is adsorbed. Each fragment is alone in its cell on a clean face, where a film that grows is crowded and rough. Energies are electronic, with no zero-point energy unless they say so. Against 15 barriers of small molecules on Ru, Rh, Ir and NiAl, derived from measurements (three are those of functionals that match molecular beams, one of them RPBE), the mean absolute error was 0.41 eV (46% of the mean size) in rev-vdW-DF2, 0.50 (55%) in r²SCAN+rVV10, 0.35 (39%) in optB88-vdW and 0.16 (18%) in RPBE. On average rev-vdW-DF2 put the 7 from the gas 0.56 eV (77%) too low, the 5 splittings on the surface 0.29 eV (31%) too low and the 3 recombinations 0.28 eV (22%) too high. In rev-vdW-DF2, 29 differences between them of over 0.2 eV (0.87 on average) were 58% off, and 86% had the right sign. So rev-vdW-DF2 missed our pass mark (0.2 eV and 25%, with differences under 50% off and 85% right in sign). RPBE met it. Trends between faces are barely tested. No measured case had a halogen, a precursor or a large ligand, or was on Mo or a silicide."], "members": [{"member": "IrAl(110)", "rev-vdW-DF2": 0.96, "r²SCAN+rVV10": 0.95, "optB88-vdW": 1.0, "RPBE": 1.12}, {"member": "Mo(110)", "rev-vdW-DF2": 0.61, "r²SCAN+rVV10": 0.66, "optB88-vdW": 0.64, "RPBE": 0.64}, {"member": "Ni(111)", "rev-vdW-DF2": 0.53, "r²SCAN+rVV10": 0.56, "optB88-vdW": 0.6, "RPBE": 0.58}, {"member": "NiAl(100)", "rev-vdW-DF2": 1.2, "r²SCAN+rVV10": 1.29, "optB88-vdW": 1.21, "RPBE": 1.03}, {"member": "Ni₂Al₃(10-11)", "rev-vdW-DF2": 1.26, "r²SCAN+rVV10": 1.35, "optB88-vdW": 1.26, "RPBE": 1.09}, {"member": "Pt(111)", "rev-vdW-DF2": 0.85, "r²SCAN+rVV10": 0.92, "optB88-vdW": 0.87, "RPBE": 0.64}, {"member": "RhAl(110)", "rev-vdW-DF2": 0.86, "r²SCAN+rVV10": 0.84, "optB88-vdW": 0.89, "RPBE": 1.01}, {"member": "RuAl(100)", "rev-vdW-DF2": 1.22, "r²SCAN+rVV10": 1.32, "optB88-vdW": 1.22, "RPBE": 1.04}], "agreement": {"margin": 0.05, "all methods but RPBE": {"on_each_member's_sign": {"agree": 8, "disagree": 0}, "on_each_pair's_order": {"agree": 22, "disagree": 0, "too_close_to_tell": 6}}, "all methods": {"on_each_member's_sign": {"agree": 8, "disagree": 0}, "on_each_pair's_order": {"agree": 16, "disagree": 3, "too_close_to_tell": 9}}, "r²SCAN+rVV10 against rev-vdW-DF2": {"on_each_member's_sign": {"agree": 8, "disagree": 0}, "on_each_pair's_order": {"agree": 24, "disagree": 0, "too_close_to_tell": 4}, "mean_difference": 0.05, "mean_absolute_difference_as_percent_of_the_mean_size": 6.1, "mean_absolute_difference_in_changes_between_members_as_percent_of_their_mean_size": 16.5}, "optB88-vdW against rev-vdW-DF2": {"on_each_member's_sign": {"agree": 8, "disagree": 0}, "on_each_pair's_order": {"agree": 23, "disagree": 0, "too_close_to_tell": 5}, "mean_difference": 0.025, "mean_absolute_difference_as_percent_of_the_mean_size": 2.7, "mean_absolute_difference_in_changes_between_members_as_percent_of_their_mean_size": 8.2}, "RPBE against rev-vdW-DF2": {"on_each_member's_sign": {"agree": 8, "disagree": 0}, "on_each_pair's_order": {"agree": 19, "disagree": 2, "too_close_to_tell": 7}, "mean_difference": -0.0425, "mean_absolute_difference_as_percent_of_the_mean_size": 15.0, "mean_absolute_difference_in_changes_between_members_as_percent_of_their_mean_size": 54.8}}}]}